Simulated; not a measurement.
{"formula": "Li2FeGaO4", "space_group": "P2/m", "property": "Bader charges", "method": {"name": "r²SCAN+U (U = 2.5 eV on Fe), with Bader's analysis of the density", "program": "our DFT code", "known_error": "In our tests on over 100 crystals, our DFT code's and VASP's mean charges of an element differed by 0.01 e in the median, and by about 0.3 e at most, in perchlorates, where our DFT code's match a calculation with all the electrons."}, "notes": ["A Bader charge is not an oxidation state: in a salt it's usually smaller, and in an alloy it also counts how the atoms share the space.", "Our own script averages the atoms' charges, and gives any maximum of the density on a bond between two like atoms of a non-metal or metalloid to those atoms.", "The remaining notes are on the crystal's structure and ground state.", "In our tests on oxides, the gap in r²SCAN with a U missed measured ones by 0.5 eV on average, and was about as often too wide as too narrow.", "r²SCAN+U can choose the wrong magnetic order, or give one to a crystal that really has none."], "structure": {"cell": {"a": 5.092, "b": 2.929, "c": 5.11, "beta": 109.51}, "sites": [["Li", "1a", 0, 0, 0], ["Li", "1e", 0.5, 0.5, 0], ["Fe", "1f", 0, 0.5, 0.5], ["Ga", "1g", 0.5, 0, 0.5], ["O", "2m", 0.2475, 0, 0.7286], ["O", "2n", 0.2626, 0.5, 0.2743]], "relaxed_in": "r²SCAN+U (U = 2.5 eV on Fe)", "starting_structure": "a calculated one, made by putting other elements into a structure from the Materials Project or the Crystallography Open Database and relaxing it with the learned potential PET-OMat"}, "values": {"mean_charges_e": {"Li": 0.9, "Fe": 1.88, "Ga": 1.96, "O": -1.41}, "mean_basin_volumes_Å3": {"Li": 3.0, "Fe": 7.4, "Ga": 6.9, "O": 12.9}}, "ground_state": {"method": "r²SCAN+U", "program": "our DFT code", "energy_above_hull_meV_per_atom": 39, "magnetic_order": "antiferromagnetic"}, "run_times": {"this_property": ["Our DFT code, r²SCAN+U single point with Bader charges (16 atoms, 280 k-points, spin-polarised): 27 s on 16 vCPUs (Intel Xeon)."]}}